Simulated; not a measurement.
{"step": "Si–H → H in one of that atom's back bonds", "site": "a dangling bond on Si, backed by three Si", "place": "0.8 Å into the Si₀.₇₅Ge₀.₂₅ from interface 2, strained Si₀.₇₅Ge₀.₂₅(001) under SiO₂", "stack": "SiO₂ on strained Si₀.₇₅Ge₀.₂₅(001)", "series": ["H that leaves one passivated site, to end in a back bond (at H110, a dangling bond on Si, backed by three Si) in a stack of SiO₂ on strained Si₀.₇₅Ge₀.₂₅(001), by the charge", "the step X–H → H in one of that atom's back bonds (X is the site's own atom), at the dangling bonds in a stack of SiO₂ on strained Si₀.₇₅Ge₀.₂₅(001)"], "model": "The clean cell has 208 atoms and is 10.9 × 10.9 Å in the plane. It repeats 18 Å of Si₀.₇₅Ge₀.₂₅ and 12 Å of amorphous SiO₂, with no vacuum. In the plane the Si₀.₇₅Ge₀.₂₅ has r²SCAN's lattice constant of Si (a = 5.444 Å). The alloy is ordered, but its atoms that bond to the film's anions are all Si, and so are those that bear H. Its band edges are those of a 16-atom cell of another order, which in r²SCAN lay within 0.06 eV (about 10% of the gap) of the mean of six random 64-atom ones. The film is one small, fully bonded network of about 2.2 g/cm³, which stands in for the glass. The channel's atoms with one, two and three bonds to O number 2, 5 and 2 at interface 1, and 2, 5 and 0 at interface 2. The cell has the bonds of a model of SiO₂ on Si(001). That is one of 48 networks that were annealed by switching bonds under a model of springs, with six H atoms on chosen sorts of site. The learned potential PET-MAD relaxed the lowest, and r²SCAN chose among eight for a low energy, a clean gap, a small field in the channel and a usual density. The cell was aged until 47 anneals and pushes with PET-MAD proposed nothing that r²SCAN put 0.01 eV lower. r²SCAN then relaxed its atoms and its period. A real interface has many local structures, and this is only one. The disorder of so small a cell leaves a built-in field of about 0.5 V/nm in the film, in HSE06, which shifts its levels with depth. The alloy's order has two planes of pure Si and two of half Ge in turn, which a trend with depth will follow. The three planes beside interface 2 have no Ge.", "method": "Plane-wave PAW DFT in our DFT code, with waves that fade out about a cutoff of 510 eV and end at 561, the one k-point (¼, ¼, ¼) and 0.01 eV of Gaussian smearing. A model of springs sketched routes for this step, with its possible partners and the sides from which they meet. PET-MAD and another learned potential followed those, and proposed 4 routes. The meta-GGA r²SCAN took a single point at each one's top, and relaxed the ends of each, with all atoms free in a fixed lattice. It ran a climbing-image nudged elastic band of five inner images on 1 of them. The screened hybrid HSE06 then relaxed that route's ends and band again. The values in the double range-separated hybrid HISS are single points on HSE06's structures. The values in the GGA RPBE are single points on r²SCAN's structures. The periodic images of each stage's fitted dipole are removed by this study's own model of layered dielectrics. Every functional's start, top and end were solved with a search for lower electronic states. This is one step at one site of one model, and another mechanism can be lower. The energies have no vibrations, tunnelling or temperature.", "known_errors": "Against 10 measured activation energies of H₂'s reaction with dangling bonds and of the H's loss, with zero-point terms, HSE06 was 0.35 eV off on average (16% of their size). That missed our marks, but beat predicting no change between like cases. The others' mean misses were: HISS 0.36 eV (17%), r²SCAN 0.39 eV (18%). At the Si and Ge of a channel, its barriers counted from H₂ in the gas were on average 0.33 eV too low (21%), and its energies to free an H atom 0.48 eV too high (18%). Some of the measured barriers count from H₂ dissolved in the oxide, which could move that first error by 0.1 eV (6%) either way. Those are all in Si, SiGe, SiC or SiO₂, and no other material's, passivant's or step's energy was checked. In 162 cases drawn at random, a wider search from another seed found a top over 0.1 eV lower in r²SCAN for 11, by up to 1.05 eV (65% of its barrier). In 124 cases, VASP's r²SCAN barrier on the same structures differed by 0.01 eV on average (0.9%).", "conventions": "The reaction energy is the end's less the start's. Each is this route's own local minimum, with the reactants or the products side by side, and their lowest form can lie well under it. Atoms keep their numbers in the clean stack, but for added ones and the site's own H, which follow those, and z runs across the layers. Each near atom is given in one periodic image, so a bond may cross the cell's edge. An IAO charge is an atom's charge in our DFT code's intrinsic atomic orbitals.", "bonds_in_HSE06": {"broken": ["Si7–Si8"], "formed": ["Si8–H209"]}, "barrier_eV": {"HSE06": 1.74, "HISS": 1.88, "r²SCAN": 1.68, "RPBE": 1.63}, "reverse_barrier_eV": {"HSE06": 0.31, "HISS": 0.37, "r²SCAN": 0.27, "RPBE": 0.23}, "reaction_energy_eV": {"HSE06": 1.43, "HISS": 1.51, "r²SCAN": 1.41, "RPBE": 1.4}, "agreement_of_the_functionals": {"spread_of_the_barrier": "0.25 eV, or 14% of HSE06's barrier", "all_give_the_reaction_energy_one_sign": true}, "paths": {"HSE06": {"distance_along_it_angstrom": [0.0, 0.42, 0.95, 1.42, 1.87, 2.45, 2.98], "uncorrected_energy_eV": [0.0, 0.05, 0.46, 1.33, 1.74, 1.52, 1.43], "lengths_angstrom": {"Si7–Si8": [2.42, 2.4, 2.43, 2.69, 2.98, 3.24, 3.28], "Si8–H209": [3.12, 2.98, 2.5, 2.1, 1.82, 1.59, 1.56]}}, "r²SCAN": {"distance_along_it_angstrom": [0.0, 0.41, 0.92, 1.42, 1.88, 2.39, 2.94], "uncorrected_energy_eV": [0.0, 0.05, 0.4, 1.3, 1.68, 1.51, 1.41], "lengths_angstrom": {"Si7–Si8": [2.42, 2.41, 2.42, 2.72, 2.99, 3.22, 3.27], "Si8–H209": [3.12, 2.99, 2.55, 2.13, 1.83, 1.61, 1.57]}}}, "hydrogen's_vibrations_in_r²SCAN": {"moving_atoms_with_all_others_held": ["H209"], "harmonic_modes_per_cm": {"start": [569, 660, 2202], "top": ["406i", 579, 1927], "end": [531, 615, 1898]}, "zero_point_energy_to_add_eV": {"barrier": {"H": -0.057, "D": -0.041}, "reverse_barrier": {"H": -0.033, "D": -0.024}, "reaction_energy": {"H": -0.024, "D": -0.017}}}, "rates": {"about": "Estimates as (kT/h) exp(−barrier/kT), with any zero-point term above, and with no entropy or tunnelling. They are for atoms that already lie as at that end, so the supply of a reactant isn't in them. A barrier under 0.15 eV has none, nor has a path with no top between its ends, or an end that is held or that lies over a dip. The isotope ratio is from the harmonic partition functions of the modes above. An error of 0.1 eV is a factor of 18 at 125 °C, and of 6 at 400 °C.", "forward at 125 °C": {"log10_per_second": {"HSE06": -8.4, "HISS": -10.2, "r²SCAN": -7.6, "RPBE": -7.0}, "spread_in_decades": 3.2, "rate_over_that_with_D_for_every_moving_H": 1.8}, "forward at 400 °C": {"log10_per_second": {"HSE06": 0.5, "HISS": -0.5, "r²SCAN": 1.0, "RPBE": 1.4}, "spread_in_decades": 1.9, "rate_over_that_with_D_for_every_moving_H": 1.6}, "reverse at 125 °C": {"log10_per_second": {"HSE06": 9.4, "HISS": 8.7, "r²SCAN": 9.9, "RPBE": 10.4}, "spread_in_decades": 1.7, "rate_over_that_with_D_for_every_moving_H": 1.5}, "reverse at 400 °C": {"log10_per_second": {"HSE06": 11.1, "HISS": 10.6, "r²SCAN": 11.4, "RPBE": 11.7}, "spread_in_decades": 1.1, "rate_over_that_with_D_for_every_moving_H": 1.4}}, "electrons_in_HSE06": {"gap of Si₀.₇₅Ge₀.₂₅, eV": 0.91, "start": {"iao_charges": {"H209": -0.07, "Si7": 0.1, "Si8": 0.59}}, "top": {"iao_charges": {"H209": -0.04, "Si7": -0.01, "Si8": 0.66}, "localised orbitals over the valence edge of Si₀.₇₅Ge₀.₂₅": [{"eV": -0.39, "spin": "both", "filling": 1.0, "largest_shares": {"Si7": 0.26, "H209": 0.09, "Si8": 0.08, "Si15": 0.04}}]}, "end": {"iao_charges": {"H209": -0.15, "Si7": 0.01, "Si8": 0.79}, "localised orbitals over the valence edge of Si₀.₇₅Ge₀.₂₅": [{"eV": -0.64, "spin": "both", "filling": 1.0, "largest_shares": {"Si7": 0.17, "Si15": 0.04, "Si16": 0.04}}]}}, "ends_in_HSE06": {"start": [{"atom": "H209", "bonds_angstrom": {"Si7": 1.48}}, {"atom": "Si7", "bonds_angstrom": {"H209": 1.48, "Si15": 2.36, "Si16": 2.373, "Si8": 2.417}, "bond_angles_degrees": [103.8, 108.0, 108.1, 108.1, 112.8, 115.7]}, {"atom": "Si8", "bonds_angstrom": {"O185": 1.664, "Si14": 2.362, "Si11": 2.381, "Si7": 2.417}, "bond_angles_degrees": [105.1, 105.5, 105.8, 108.0, 112.4, 118.9]}], "end": [{"atom": "H209", "bonds_angstrom": {"Si8": 1.561, "Si7": 1.744}, "bond_angles_degrees": [165.9]}, {"atom": "Si7", "bonds_angstrom": {"H209": 1.744, "Si15": 2.4, "Si16": 2.415}, "bond_angles_degrees": [87.8, 88.2, 100.2]}, {"atom": "Si8", "bonds_angstrom": {"H209": 1.561, "O185": 1.644, "Si14": 2.336, "Si11": 2.353}, "bond_angles_degrees": [97.8, 98.4, 101.0, 111.6, 117.1, 123.9]}]}, "near_atoms_in_HSE06_angstrom": {"start": {"H209": [-0.95, -0.84, -0.58], "Si7": [-0.67, -0.6, 0.85], "Si8": [1.02, 1.13, 0.83], "O185": [1.25, 1.6, -0.75], "Si16": [0.19, -2.45, 2.05], "Si15": [-2.55, 0.22, 2.02], "O146": [1.51, -2.12, -2.23], "Si11": [2.85, 0.22, 2.04], "Si14": [0.16, 2.87, 2.17], "O186": [-1.07, -2.77, -2.12], "O170": [-1.76, 2.04, -2.52], "Si129": [2.35, 2.62, -1.38], "Si24": [1.57, -1.17, 3.45], "O155": [-1.45, 3.68, -0.46], "Si23": [-1.28, 1.57, 3.48], "O175": [-2.89, -2.78, -0.24], "Si116": [0.31, -2.95, -2.95], "Si128": [-2.65, -2.7, -1.84], "O167": [-3.28, -1.31, -2.4], "Si4": [-4.19, 1.34, 0.72], "Si3": [4.42, -0.88, 0.68], "O154": [3.19, 3.1, -0.09], "Si5": [-0.89, 4.48, 0.84], "Si32": [0.16, 0.21, 4.78]}, "top, those over 0.1 Å from the start": {"H209": [0.0, 0.0, 0.0], "Si7": [-0.99, -0.95, 0.71], "O185": [1.33, 1.68, -0.72], "O154": [3.3, 3.17, -0.16]}, "end, those over 0.1 Å from the start": {"H209": [0.15, 0.23, 0.9], "Si7": [-1.04, -0.97, 0.5], "Si8": [1.24, 1.35, 0.87], "O185": [1.33, 1.67, -0.74], "Si16": [0.08, -2.46, 2.04]}}, "other_routes_in_r²SCAN": ["Its end relaxed to the start's bonds, or most of the way.", "Its end relaxed to the start's bonds, or most of the way."], "run_times": ["r²SCAN relaxation in our DFT code (208 atoms): 37 s on 16 vCPUs (AMD EPYC).", "r²SCAN single point with a search for lower states in our DFT code, 4 runs (208 atoms): 97 to 593 s each on 16 vCPUs (AMD EPYC, AMD EPYC 9755, Intel Xeon).", "sketches of the reaction's routes from a model of springs: 3 s on 2 vCPUs (AMD EPYC).", "searches for saddles and their ends with a learned potential, and not DFT (208 atoms): 16 s on one shared H100.", "r²SCAN single point in our DFT code, 4 runs (208 atoms): 39 to 87 s each on 16 vCPUs (AMD EPYC 9755, Intel Xeon).", "r²SCAN relaxation of a reaction's end in our DFT code, 7 runs (208 atoms): 56 to 168 s each on 16 vCPUs (AMD EPYC, AMD EPYC 9755, Intel Xeon).", "search of the reaction's routes with the learned potential PET-MAD (208 atoms): 491 s on 16 vCPUs (Intel Xeon).", "r²SCAN elastic band in our DFT code (208 atoms): 1,025 s on 16 vCPUs (Intel Xeon).", "HSE06 relaxation in our DFT code (208 atoms): 221 s on 16 vCPUs (AMD EPYC).", "HSE06 single point with a search for lower states in our DFT code, 4 runs (208 atoms): 29 to 34 s each on one H100.", "HSE06 relaxation of a reaction's end in our DFT code, 2 runs (208 atoms): 253 to 591 s each on 16 vCPUs (Intel Xeon).", "HSE06 elastic band in our DFT code (208 atoms): 59 s on one H100.", "HISS single point with a search for lower states in our DFT code, 3 runs (208 atoms): 44 to 45 s each on one H100.", "HISS single point with a search for lower states in our DFT code (208 atoms): 58 s on one H200.", "RPBE single point with a search for lower states in our DFT code, 4 runs (208 atoms): 51 to 251 s each on 16 vCPUs (AMD EPYC, Intel Xeon).", "r²SCAN displacements of hydrogen in our DFT code, 3 runs (208 atoms): 257 to 867 s each on 16 vCPUs (AMD EPYC 9755, Intel Xeon)."]}